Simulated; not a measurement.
{"formula": "Fe6Si2B", "space_group": "P-62m", "property": "phonon spectrum", "method": {"name": "harmonic phonons by finite displacements in r²SCAN", "program": "The DFT code for the forces and phonopy 4.13 for the interpolation, with our own scripts for the force constants and sums", "known_error": "In our tests on crystals that r²SCAN makes magnetic metals, the highest optical frequency at Γ, without any longitudinal shift, was typically 4% from the measured one and at worst 19% (12 crystals), but it gave a stable ferromagnet (hcp Co) a large imaginary mode in two programs."}, "notes": ["The force constants are from frozen waves at 6 distinct wavevectors, on a superlattice that is at least 11 Å across.", "The electrons are smeared by 0.15 eV, which weakens any anomaly that comes from the Fermi surface.", "The sums over the modes are given whether or not the crystal survives to each temperature, and leave out anharmonicity, thermal expansion, the electrons' part and the spins' part.", "The k-points can move a metal's low modes far: in our tests a denser mesh raised one by half in one metal, and made a large imaginary one real in another.", "An instability that the Fermi surface causes between the calculated wavevectors could be missed, as could a weak one to a uniform strain.", "The Debye temperature is that of a Debye spectrum with the same mean frequency, and can lie far from the usual one, which rests on the sound waves.", "The dispersion's lines are in the reciprocal axes of the conventional cell, and run from Γ up to the wave that doubles the primitive cell. A point with * is interpolated, which is least sure for the lowest branches, and can make a real mode imaginary.", "The remaining notes are on the crystal's structure and ground state.", "r²SCAN can give a metal moments that are too large, or that the real one lacks, and can choose the wrong order."], "structure": {"cell": {"a": 6.155, "c": 2.933}, "sites": [["Fe", "3f", 0.2423, 0, 0], ["Fe", "3g", 0.6153, 0, 0.5], ["Si", "2c", "1/3", "2/3", 0], ["B", "1b", 0, 0, 0.5]], "relaxed_in": "r²SCAN", "starting_structure": "a calculated one, made by putting other elements into a structure from the Materials Project or the Crystallography Open Database and relaxing it with the learned potential PET-OMat"}, "values": {"has_imaginary_modes": false, "highest_frequency_cm-1": 616, "optical_frequencies_at_gamma_cm-1": [126, 126, 150, 197, 197, 201, 202, 211, 211, 231, 231, 269, 280, 280, 299, 310, 342, 394, 394, 411, 411, 466, 466, 613], "frequencies_at_zone_boundary_cm-1": {"A": [55, 144, 144, 160, 186, 186, 209, 209, 217, 217, 230, 230, 249, 259, 259, 259, 265, 287, 344, 357, 371, 371, 425, 425, 487, 487, 614], "L": [80, 116, 168, 168, 174, 181, 197, 197, 211, 213, 214, 227, 245, 249, 265, 270, 286, 302, 349, 357, 390, 399, 400, 410, 485, 487, 616], "M": [91, 99, 121, 142, 156, 157, 169, 186, 194, 198, 216, 221, 229, 233, 245, 258, 274, 304, 318, 329, 390, 402, 410, 415, 468, 475, 614]}, "dispersion_cm-1": {"(ζ, 0, 0)": {"ζ = 0": [0, 0, 0, 126, 126, 150, 197, 197, 201, 202, 211, 211, 231, 231, 269, 280, 280, 299, 310, 342, 394, 394, 411, 411, 466, 466, 613], "ζ = 1/4*": [56, 69, 103, 119, 135, 164, 180, 180, 197, 201, 214, 218, 230, 239, 254, 273, 284, 303, 307, 337, 392, 399, 410, 412, 467, 471, 613], "ζ = 1/2": [91, 99, 121, 142, 156, 157, 169, 186, 194, 198, 216, 221, 229, 233, 245, 258, 274, 304, 318, 329, 390, 402, 410, 415, 468, 475, 614]}, "(ζ, ζ, 0)": {"ζ = 0": [0, 0, 0, 126, 126, 150, 197, 197, 201, 202, 211, 211, 231, 231, 269, 280, 280, 299, 310, 342, 394, 394, 411, 411, 466, 466, 613], "ζ = 1/3*": [104, 126, 126, 131, 160, 160, 164, 164, 197, 208, 208, 229, 229, 233, 245, 271, 276, 276, 324, 324, 402, 402, 406, 414, 472, 472, 614], "ζ = 1/2": [91, 99, 121, 142, 156, 157, 169, 186, 194, 198, 216, 221, 229, 233, 245, 258, 274, 304, 318, 329, 390, 402, 410, 415, 468, 475, 614]}, "(0, 0, ζ)": {"ζ = 0": [0, 0, 0, 126, 126, 150, 197, 197, 201, 202, 211, 211, 231, 231, 269, 280, 280, 299, 310, 342, 394, 394, 411, 411, 466, 466, 613], "ζ = 1/4": [109, 118, 118, 141, 141, 166, 175, 189, 189, 225, 225, 242, 242, 253, 253, 268, 268, 291, 334, 354, 386, 386, 413, 413, 478, 478, 615], "ζ = 1/2": [55, 144, 144, 160, 186, 186, 209, 209, 217, 217, 230, 230, 249, 259, 259, 259, 265, 287, 344, 357, 371, 371, 425, 425, 487, 487, 614]}}, "density_of_states": {"bin_width_cm-1": 40, "percent_of_modes": [0, 1, 6, 9, 13, 17, 15, 6, 7, 6, 9, 4, 3, 0, 0, 4]}, "mean_frequency_cm-1": 277, "mean_frequency_by_element_cm-1": {"Fe": 222, "Si": 337, "B": 488}, "debye_temperature_of_the_mean_frequency_K": 532, "widest_gap_cm-1": 126, "branch_groups": [{"branches": 20, "range_cm-1": [0, 357], "kinetic_energy_percent": {"Fe": 84, "Si": 15}}, {"branches": 4, "range_cm-1": [371, 425], "kinetic_energy_percent": {"Si": 77, "Fe": 22}}, {"branches": 2, "range_cm-1": [466, 487], "kinetic_energy_percent": {"B": 86, "Fe": 13}}, {"branches": 1, "range_cm-1": [613, 616], "kinetic_energy_percent": {"B": 91}}], "zero_point_energy_meV_per_atom": 51.5, "vibrational_free_energy_meV_per_atom": {"50 K": 51, "100 K": 50, "200 K": 40, "298 K": 21, "600 K": -77, "1000 K": -263}, "vibrational_entropy_J_per_K_mol_atoms": {"50 K": 0.9, "100 K": 4.9, "200 K": 14.6, "298 K": 22.4, "600 K": 38.4, "1000 K": 50.8}, "isochoric_heat_capacity_J_per_K_mol_atoms": {"50 K": 2.7, "100 K": 9.6, "200 K": 17.9, "298 K": 21.2, "600 K": 23.9, "1000 K": 24.6}, "isochoric_specific_heat_at_298_K_J_per_g_K": 0.474, "mean_on_site_force_constant_N_per_m": {"Fe": 185, "Si": 202, "B": 161}, "rms_displacement_along_one_axis_at_298_K_Å": {"Fe": 0.067, "Si": 0.068, "B": 0.079}, "rms_displacement_along_one_axis_at_0_K_Å": {"Fe": 0.04, "Si": 0.046, "B": 0.061}, "rms_displacement_by_axis_at_298_K_Å": {"Fe": {"c": 0.062, "perpendicular to c": 0.07}, "Si": {"c": 0.079, "perpendicular to c": 0.063}, "B": {"c": 0.068, "perpendicular to c": 0.084}}}, "ground_state": {"method": "r²SCAN", "program": "dft", "energy_above_hull_meV_per_atom": 0, "magnetic_order": "ferromagnetic"}, "notes_on_the_results": {"notes": ["The zone's boundary is listed only where a wave doubles the cell. The softest mode there has 77% of its kinetic energy on Fe and 23% on Si.", "The forces are those of its calculated ferromagnetic order at 0 K."]}, "run_times": {"this_property": ["r²SCAN single point (9 atoms, 1,280 k-points, spin-polarised): 77 s on 4 vCPUs (Intel Xeon).", "r²SCAN single point, 39 runs (spin-polarised): from 70 s (9 atoms, 1,280 k-points) to 22 min (36 atoms, 320 k-points) on 16 vCPUs, summing to 4.3 h.", "phonopy, phonon spectrum and thermal properties from given force constants (9 atoms): 2 s on 4 vCPUs (AMD EPYC).", "phonopy, phonon density of states from given force constants (9 atoms): 1 s on 4 vCPUs (AMD EPYC).", "phonopy, phonon dispersion from given force constants (9 atoms): 2 s on 4 vCPUs (AMD EPYC).", "Together these used 68 vCPU-hours."]}}